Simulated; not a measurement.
{"formula": "LiPbUS4", "space_group": "Imma", "property": "band gap", "method": {"name": "HSE06, without phonons or spin–orbit coupling", "program": "dft", "known_error": "We have no test on such magnets, and in our tests on four magnetic dioxides of actinides HSE06 missed the measured gap by 0.3 eV on average."}, "notes": ["Whether the gap is direct is judged in the zone of the magnetic cell, which is twice as large as the crystal's primitive cell and folds its bands.", "Spin–orbit coupling, which is left out, splits a partly filled f shell, and may change this gap markedly.", "The remaining notes are on the crystal's structure and ground state.", "A partly filled 5f shell has several states in r²SCAN, and a calculation can end in one that is up to 0.1 eV per atom above the lowest, with another gap and another ranking of the magnetic orders.", "The ground state's moments on uranium are the spins alone, without the orbital moments that spin–orbit coupling brings. The real moments on uranium, and their order, may be quite different, or they may vanish.", "r²SCAN puts the filled 5f levels of uranium too high and the empty ones too low, so the real gap may be much wider than r²SCAN's.", "r²SCAN can choose the wrong magnetic order, or give one to a crystal that really has none."], "structure": {"cell": {"a": 8.312, "b": 9.099, "c": 9.035}, "sites": [["Li", "4a", 0, 0, 0], ["Pb", "4e", 0, 0.25, 0.6831], ["U", "4c", 0.25, 0.25, 0.25], ["S", "8h", 0, 0.066, 0.2739], ["S", "8i", 0.2039, 0.25, 0.9706]], "relaxed_in": "r²SCAN", "starting_structure": "a calculated one from the Alexandria database"}, "values": {"band_gap_eV": 1.6, "gap_type": "indirect", "least_direct_gap_eV": 1.66, "band_gap_with_spin_orbit_eV": null}, "ground_state": {"method": "r²SCAN", "program": "dft", "energy_above_hull_meV_per_atom": 51, "band_gap_eV": 0.84, "band_gap_with_spin_orbit_eV": 0.67, "magnetic_order": "antiferromagnetic"}, "notes_on_the_results": {"notes": ["HSE06 with spin–orbit coupling isn't set up here for magnets. The change that the coupling makes in r²SCAN would leave a gap of 1.43 eV, but what it does to this partly filled shell there needn't hold in HSE06."]}, "run_times": {"this_property": ["HSE06 single point with band energies, 2 runs (28 atoms, 16 k-points, bands at 5 k-points, spin-polarised): 13 to 19 min each on 32 vCPUs (Intel Xeon).", "PBEsol+U single point, 2 runs (28 atoms, 4 k-points, spin-polarised): 30 to 76 s each on 4 vCPUs (Intel Xeon).", "PBEsol+U search for the lowest filling of the orbitals (28 atoms, 4 k-points, spin-polarised, light settings): 62 s on 4 vCPUs (Intel Xeon).", "Together these used 17 vCPU-hours."]}}